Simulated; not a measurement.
{"formula": "Pt2GaSn", "space_group": "Pnma", "property": "Bader charges", "method": {"name": "r²SCAN, with Bader's analysis of the density", "program": "our DFT code", "known_error": "In our tests on over 100 crystals, our DFT code's and VASP's mean charges of an element differed by 0.01 e in the median, and by about 0.3 e at most, in perchlorates, where our DFT code's match a calculation with all the electrons."}, "notes": ["A Bader charge is not an oxidation state: in a salt it's usually smaller, and in an alloy it also counts how the atoms share the space.", "Our own script averages the atoms' charges, and gives any maximum of the density on a bond between two like atoms of a non-metal or metalloid to those atoms.", "Electrons between the atoms, as in an electride, count as an atom's unless the density has a maximum there.", "The values leave out spin–orbit coupling."], "structure": {"cell": {"a": 6.623, "b": 5.479, "c": 8.046}, "sites": [["Pt", "8d", 0.21, 0.0019, 0.1049], ["Ga", "4c", 0.3828, 0.25, 0.3418], ["Sn", "4c", 0.4327, 0.25, 0.8714]], "relaxed_in": "r²SCAN", "starting_structure": "a calculated one from the Alexandria database"}, "values": {"mean_charges_e": {"Pt": -0.87, "Ga": 0.79, "Sn": 0.95}, "mean_basin_volumes_Å3": {"Pt": 21.3, "Ga": 12.8, "Sn": 17.6}}, "ground_state": {"method": "r²SCAN", "program": "our DFT code", "energy_above_hull_meV_per_atom": 13, "magnetic_order": "none"}, "run_times": {"this_property": ["Our DFT code, r²SCAN single point with Bader charges (16 atoms, 300 k-points): 35 s on 16 vCPUs (Intel Xeon)."]}}